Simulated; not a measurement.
{"formula": "Y5Ir2O12", "space_group": "C2/m", "property": "relaxed structure and formation energy", "method": {"name": "r²SCAN", "program": "Our DFT code, and our DFT code for spin–orbit coupling, in r²SCAN's locally collinear form", "known_error": "On oxides and halides in our tests, it missed measured formation enthalpies by 0.07 eV per atom and volumes by 1% on average. Its competing phases and elements may have used any of our builds. Put on one zero, their energies agreed within 0.13 meV per atom in nine of ten, but about one magnetic run in fifty ended in another state."}, "notes": ["The values with spin–orbit coupling rest on a further run, with no atom moved and the spins started along c. All the others leave it out. In our tests on six compounds, our DFT code and VASP differed by 0.01 eV per atom on average in the coupling's effect on the formation energy.", "The hull is built from a list of measured and predicted phases of these elements, in the same method. Most of those were relaxed by a learned potential and then loosely by DFT, which in a few left the potential's cell as it was.", "In our tests the cohesive energies of 22 transition metals missed by 0.4 eV per atom on average, and a compound carries its elements' errors in proportion.", "A label such as Y1 counts that element's sites, in the structure's order.", "The formation energy is relative to hcp Y (ferromagnetic in r²SCAN, unlike the real metal; the moments lower that metal by about 40 meV per Y atom), fcc Ir and O₂ molecules.", "Our list of phases has no other structure of this formula, so none was compared.", "Its gap is called direct or indirect in the zone of the magnetic cell, which is twice as large as the crystal's primitive cell and folds its bands.", "The magnetic orders were compared without spin–orbit coupling, which is strong on Ir, and can change which is lowest.", "r²SCAN can choose the wrong magnetic order, or give one to a crystal that really has none."], "caution": "Some of these results are doubtful; see the notes after them.", "structure": {"cell": {"a": 12.3, "b": 5.955, "c": 7.185, "beta": 107.09}, "sites": [["Y", "2a", 0, 0, 0], ["Y", "4i", 0.3008, 0, 0.1388], ["Y", "4i", 0.3073, 0, 0.6694], ["Ir", "4h", 0, 0.2477, 0.5], ["O", "4i", 0.0001, 0, 0.32], ["O", "4i", 0.4999, 0, 0.6863], ["O", "8j", 0.152, 0.2492, 0.0735], ["O", "8j", 0.1656, 0.2655, 0.5844]], "relaxed_in": "r²SCAN", "before_relaxation": {"source": "a calculated one from the Alexandria database", "space_group": "C2/m", "cell": {"a": 12.385, "b": 6.041, "c": 7.234, "beta": 107.05}, "sites": [["Y", "2a", 0, 0, 0], ["Y", "4i", 0.3003, 0, 0.1392], ["Y", "4i", 0.3065, 0, 0.6674], ["Ir", "4h", 0, 0.2476, 0.5], ["O", "4i", 0.0008, 0, 0.3241], ["O", "4i", 0.4995, 0, 0.6853], ["O", "8j", 0.1512, 0.2483, 0.0727], ["O", "8j", 0.1674, 0.2674, 0.5864]]}}, "values": {"formation_energy_eV_per_atom": -2.874, "energy_above_hull_meV_per_atom": 9, "cohesive_energy_eV_per_atom": 6.5, "band_gap_eV": 0.25, "gap_is_direct": false, "least_direct_gap_eV": 0.26, "density_g_per_cm3": 6.74, "volume_Å3_per_atom": 13.24, "magnetic_order": "antiferromagnetic", "kind_of_order_is_decided_in_this_method": true, "net_moment_μB_per_formula_unit": 0.0, "formation_energy_with_spin_orbit_eV_per_atom": -2.891, "band_gap_with_spin_orbit_eV": 0.29, "dimensions_of_bonding": 3, "is_polar": false, "nearest_neighbours_Å": {"Ir–O": 1.95, "Y–O": 2.29}, "neighbours": {"Y1": "6 O (2 at 2.30 and 4 at 2.32 Å) [YO₆ octahedron, angles 79 to 101°]", "Y2 and Y3": "7 O at 2.29 to 2.40 Å", "Ir": "6 O (2 at 1.95, 2 at 1.96 and 2 at 2.01 Å) [IrO₆ octahedron, angles 83 to 97°]", "O1": "2 Ir at 1.96 Å (97° apart) and 1 Y at 2.30 Å", "O2": "2 Ir at 2.01 Å (97° apart) and 2 Y at 2.34 and 2.40 Å", "O3": "4 Y at 2.29 to 2.33 Å", "O4": "1 Ir at 1.95 Å and 3 Y (1 at 2.30, 1 at 2.36 and 1 at 2.40 Å)"}, "shortest_distances_of_other_pairs_Å": {"Ir–Ir": 2.95, "Y–Ir": 3.32, "Y–Y": 3.4}, "lowest_mixture_of_other_formulas": [{"formula": "Y6IrO12", "space_group": "R-3", "share_of_atoms": 0.5, "formation_energy_eV_per_atom": -3.258, "structure_is_from": "Alexandria"}, {"formula": "Y2Ir2O7", "space_group": "Fd-3m", "share_of_atoms": 0.434, "formation_energy_eV_per_atom": -2.303, "structure_is_from": "the Materials Project"}, {"formula": "Y2O3", "space_group": "Ia-3", "share_of_atoms": 0.066, "formation_energy_eV_per_atom": -3.871, "structure_is_from": "the Materials Project"}], "energy_above_that_mixture_meV_per_atom": 9}, "notes_on_the_results": {"notes": ["DFT reaches this structure both by itself and after a learned potential has taken the relaxation's first steps. No distortion of lower symmetry was looked for, except any that an order of spins or orbitals brings, so the crystal may be unstable against one.", "Through its 6 O, Y1 shares edges with 2 Y, and corners with 8 Y (Y–O–Y 124 to 127°) and 4 Ir. Through its 7 O, Y2 shares edges with 7 Y and 2 Ir, and corners with 3 Y. Through its 7 O, Y3 shares edges with 6 Y and 2 Ir, and corners with 3 Y and 2 Ir. Through its 6 O, Ir shares edges with 4 Y and 2 Ir, and corners with 4 Y.", "Spin–orbit coupling changes the gap by at most a third, and on average narrows the direct gaps by under a third of the least one, so the bands are taken not to be inverted by it.", "Without a U, the gap in r²SCAN of a compound with moments on an open d shell can be several times too narrow.", "The two runs' gaps are 0.29 eV with the coupling and 0.26 eV without it. The gap with the coupling is given as it stands, so its difference from the ground state's own gap includes the change of PAW data.", "With spin–orbit coupling, Ir's spin density can point many ways within each atom, and r²SCAN has no unique form for that. The run with it takes the locally collinear form, which follows the spin's direction at each point. The gap and Ir's spin can depend strongly on that choice, and on the code. The projected form, which is our DFT code's default and takes only the spin along one axis, tends to give narrower gaps, and the multicollinear form wider ones. None is known to be the most accurate. We haven't tested this form's energies or densities of states against another code."]}, "run_times": {"relaxation_and_ground_state": ["The learned potential PET-MAD, first guess at the structure, which DFT may not use (19 atoms): 19 s on 4 vCPUs (AMD EPYC).", "Our DFT code, r²SCAN single point, 2 runs (19 atoms, 48 k-points, spin-polarised): 19 to 25 s each on 4 vCPUs (AMD EPYC).", "Our DFT code, r²SCAN single point, 23 runs: from 7 s (19 atoms, 120 k-points, light settings) to 1.7 min (38 atoms, 200 k-points, spin-polarised) on 16 vCPUs (AMD EPYC), summing to 11 min.", "Our DFT code, r²SCAN relaxation, 5 runs: from 16 s (19 atoms, 60 k-points, spin-polarised, 5 steps) to 52 s (38 atoms, 45 k-points, spin-polarised, 7 steps) on 16 vCPUs (AMD EPYC), summing to 2.9 min.", "Our DFT code, r²SCAN single point with band energies, 2 runs (38 atoms, 200 k-points, spin-polarised): 2.2 min (bands at 62 k-points) and 2.8 min (bands at 155 k-points) on 16 vCPUs (AMD EPYC).", "Our DFT code, r²SCAN single point with band energies (38 atoms, 36 k-points, bands at 16 k-points, spin-polarised): 29 s on 16 vCPUs (Intel Xeon).", "Our DFT code, r²SCAN+SOC single point with band energies (38 atoms, 36 k-points, bands at 16 k-points, with a search for the band edges over many further k-points): 2.6 min on 16 vCPUs (Intel Xeon).", "Together these used 6.0 vCPU-hours."]}}